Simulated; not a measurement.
{"formula": "ZnAl2Se4", "space_group": "I-4", "property": "point defect", "of": {"defect": "Sm on Zn's site"}, "method": {"name": "HSE06 supercell at one k-point, with the atoms held where r²SCAN left them after a search in PBEsol, and corrected for its size, with the 4f electrons of Sm held in the core, as many as Sm³⁺ has", "program": "VASP 6.6.1, with our DFT code for the band gap and the permittivities, and pydefect 0.10.1 for the correction", "known_error": "This sort of defect wasn't checked systematically, but donors' levels deeper than 0.1 eV were 0.3 eV from measured ones on average, and anion vacancies' 0.5 eV; any level at which the 4f shell of Sm gains or loses an electron is missing, and so is any charge that needs one."}, "notes": ["Charges from +1 to −3 were calculated, in a supercell of 56 atoms whose images lie 11.1 Å apart. There, at one mean-value k-point, away from Γ, VASP relaxed 17 defect structures with PBEsol, and then, with r²SCAN, the best at each charge that the defect held. A relaxation stops, often at its first step in the second functional, once it is predicted to gain under 4 meV more in the first or 8 meV in the second, and that gain is counted. One that runs out of steps may have up to 50 meV left. The size correction (after Kumagai and Oba) uses a static permittivity of 8.3 to 8.4 by axis.", "The 4f electrons of Sm are held in the core, so any band edge, level or trapping that they would bring is left out.", "This Sm has its usual valence at a charge of +1, so at −1 the last electrons may be trapped on the host's atoms beside it. Only the nearest neighbours are listed, so longer bonds may be left out.", "The remaining notes are on the crystal's structure and ground state.", "The gap in r²SCAN is typically 20 to 30% too narrow, by our tests."], "caution": "Some of these results are doubtful; see the notes after them.", "values": {"host_band_gap_eV": 3.3, "stable_charges": null, "transition_levels": [{"charges": "+1/-1", "above_valence_band_eV": null, "below_conduction_band_eV": null}]}, "structure": {"cell": {"a": 5.571, "c": 10.909}, "sites": [["Zn", "2a", 0, 0, 0], ["Al", "2b", 0, 0, 0.5], ["Al", "2c", 0, 0.5, 0.25], ["Se", "8g", 0.2385, 0.2511, 0.6313]], "relaxed_in": "r²SCAN", "starting_structure": "a measured one from the Crystallography Open Database"}, "ground_state": {"method": "r²SCAN", "program": "our DFT code", "energy_above_hull_meV_per_atom": 0, "magnetic_order": "none"}, "notes_on_the_results": {"notes": ["VASP then ran HSE06 on four of the defect's structures and on the perfect cell, with the atoms held. Those are the states that were stable in r²SCAN or might become so, and the hybrid hasn't tested any other charge. The valence-band top is the perfect cell's highest level, moved by r²SCAN's step from its k-point to the true top, and the gap of 3.3 eV is HSE06's by our DFT code.", "As the Fermi level rises through the gap, the defect's charge seems to go from +1 to −1. (+1/−1) isn't settled: at a charge of 0, the study in r²SCAN, with self-interaction taken out, traps its electron, and the hybrid binds it less than that study does, and by under 0.6 eV if at all, on a structure from that study. Whatever that state's energy, the charges +1 and −1 cross 3.01 eV above the valence-band top and 0.29 eV below the conduction-band bottom, so the donor level is at least that deep. The charge of −1 may not be stable at all, since the state at a charge of 0 may lie lower.", "Counting from the valence-band top, the study from r²SCAN's energies, in the same gap, has (+1/0) at 2.83 eV; (0/−1) unsettled at 3.14 eV. That study's energy at a charge of 0 isn't plain r²SCAN's, whose self-interaction tends to spread a carrier. The trapped electron's energy is taken from its orbital, as calculated in the same structure without that carrier. Not all of that study's levels are settled.", "At a charge of +1, it has 4 Se at 2.76 Å, where Zn had 4 Se at 2.47 Å. At a charge of −1, it has 4 Se at 2.74 to 2.97 Å and 2 Al at 3.20 Å, where Zn had 4 Se at 2.47 Å, and lies 0.5 Å off the site.", "With self-interaction taken out, the study in r²SCAN traps an electron 0.46 eV from the conduction-band bottom, at a charge of 0. Methods can differ by half an eV or more on such a carrier, even on one structure.", "These further numbers aren't settled. A state at a charge of 0 isn't counted, since a carrier is bound less than in r²SCAN with its self-interaction taken out. If it is counted, then by HSE06's own states, at +1, 0 and −1, the metastable (+1/0) lies 0.25 eV below the conduction-band bottom.", "HSE06 often makes so wide a gap too narrow, by a few tenths of an eV or, in the widest, by over 2 eV, so levels may lie further from one edge or both than is given, and one just inside the true gap may be missed.", "The remaining notes are on the crystal's structure and ground state.", "Only estimates put some other structures of this formula higher, so one may still be lower. They rest partly on a stored DFT result in our DFT code's r²SCAN+rVV10, shifted by a fit to the scale of our DFT code's r²SCAN, and partly on a structure that a learned potential relaxed, and DFT didn't."]}, "run_times": {"this_property": ["Our DFT code, r²SCAN single point (7 atoms, 4×4×4 k-mesh): 7 s on 4 vCPUs (Intel Xeon 6975P-C).", "Our DFT code, HSE06 single point with band energies (7 atoms, 4×4×4 k-mesh, bands at 2 k-points): 39 s on 16 vCPUs (Intel Xeon).", "Our DFT code, r²SCAN single point with band energies (7 atoms, 128 k-points, bands at 4 k-points): 8 s on 4 vCPUs (Intel Xeon 6975P-C).", "Our DFT code, r²SCAN DFPT Γ-point phonons, permittivity and Born charges with their ground state (7 atoms, 5×5×5 k-mesh, further k-points of its own for the field's response): 28 s on 16 vCPUs (AMD EPYC).", "pydefect, finite-size charge corrections, 28 runs: 2 to 3 s each on 4 vCPUs (AMD EPYC), summing to 70 s.", "Its runs, timed or not, include those on the perfect crystal, and the semilocal search for the defect's structures."]}}